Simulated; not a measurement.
{"formula": "Zr4GeN2", "space_group": "Cmcm", "property": "Bader charges", "method": {"name": "r²SCAN, with Bader's analysis of the density", "program": "our DFT code", "known_error": "In our tests on over 100 crystals, our DFT code's and VASP's mean charges of an element differed by 0.01 e in the median, and by about 0.3 e at most, in perchlorates, where our DFT code's match a calculation with all the electrons."}, "notes": ["Sites are numbered by element in the order of the structure's list, and are given only where an element's atoms differ by 0.05 e or more.", "A Bader charge is not an oxidation state: in a salt it's usually smaller, and in an alloy it also counts how the atoms share the space.", "Our own script averages the atoms' charges, and gives any maximum of the density on a bond between two like atoms of a non-metal or metalloid to those atoms.", "Electrons between the atoms, as in an electride, count as an atom's unless the density has a maximum there."], "values": {"mean_charges_e": {"Zr": 1.45, "Ge": -1.87, "N": -1.97}, "charges_of_unlike_sites_e": {"Zr1": 1.66, "Zr2": 1.21, "Zr3": 1.47}, "mean_basin_volumes_Å3": {"Zr": 14.6, "Ge": 24.6, "N": 13.1}}, "structure": {"cell": {"a": 3.462, "b": 10.982, "c": 11.467}, "sites": [["Zr", "4a", 0, 0, 0], ["Zr", "4c", 0, 0.4246, 0.25], ["Zr", "8f", 0, 0.2638, 0.606], ["Ge", "4c", 0, 0.1101, 0.25], ["N", "8f", 0, 0.3671, 0.0628]], "relaxed_in": "r²SCAN", "starting_structure": "a calculated one from the Alexandria database"}, "ground_state": {"method": "r²SCAN", "program": "our DFT code", "energy_above_hull_meV_per_atom": 71, "magnetic_order": "none"}, "run_times": {"this_property": ["Our DFT code, r²SCAN single point with Bader charges (14 atoms, 450 k-points): 14 s on 16 vCPUs (AMD EPYC)."]}}